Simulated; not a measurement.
{"formula": "C14H21NO4", "space_group": "P-1", "property": "orbital make-up of the electronic states", "method": {"name": "r²SCAN+rVV10, with Löwdin's projections of the states", "program": "our DFT code", "known_error": "In our tests on 61 crystals, our DFT code and VASP agreed within 0.05 eV on a centre and 1 point on a share nine times in ten, but another choice of orbitals often changes a share by 10 to 60% of itself, and typically moves a centre by 0.1 eV, or by 0.3 for an early metal's d and 0.7 for a metal's p."}, "notes": ["Our DFT code projects the states on free atoms' orbitals, made orthogonal by Löwdin's method, and our own script averages over energy, so counts and shares are approximate.", "A shell's centre is the mean energy of the middle 80% of its filled states, over all its element's atoms, and its marks are the means around their 10% and 90% points. Its count includes its share of the bonds, so a formally empty shell has one too.", "Energies are from the valence-band top, and states are counted down to −12 eV. A shell may have gaps between its marks, so its centre is a mean and needn't be a level. Weight in a distant band can pull a mark far out, and the centre too.", "The shares of the highest filled and the lowest empty state are means over any states that are degenerate with them. Those within 0.3 eV can differ, since a flatter band nearby can outweigh that state.", "The rest of the states lies in shells that aren't named, such as most elements' outer s, or in no orbital, as between the atoms.", "The remaining notes are on the crystal's structure and ground state.", "In a crystal of molecules, the gap in r²SCAN+rVV10 was typically 35 to 45% narrower than by G₀W₀ in our tests."], "caution": "Some of these results are doubtful; see the notes after them.", "structure": {"cell": {"a": 8.382, "b": 9.29, "c": 9.518, "alpha": 74.2, "beta": 69.21, "gamma": 83.54}, "sites": [["C", "2i", 0.018, 0.4174, 0.3338], ["C", "2i", 0.0162, 0.9409, 0.3182], ["C", "2i", 0.0775, 0.6702, 0.234], ["C", "2i", 0.0565, 0.2367, 0.792], ["C", "2i", 0.0892, 0.0972, 0.7524], ["C", "2i", 0.0953, 0.2994, 1.0026], ["C", "2i", 0.1523, 0.85, 0.3413], ["C", "2i", 0.1859, 0.7151, 0.2973], ["C", "2i", 0.2276, 0.0078, 0.7887], ["C", "2i", 0.4118, 0.6408, 0.8455], ["C", "2i", 0.4334, 0.6661, 0.3685], ["C", "2i", 0.4042, 0.1645, 0.3753], ["C", "2i", 0.4498, 0.8071, 0.7803], ["C", "2i", 0.4922, 0.8669, 0.8964], ["H", "2i", -0.0265, 0.3601, 0.0232], ["H", "2i", 0.011, 0.9562, 0.645], ["H", "2i", 0.0293, 0.3156, 0.2951], ["H", "2i", 0.0779, 0.4011, 0.4221], ["H", "2i", 0.0785, 0.1882, 0.0828], ["H", "2i", 0.1173, 0.5542, 0.6186], ["H", "2i", 0.1866, 0.3626, 0.0184], ["H", "2i", 0.2278, 0.8819, 0.3992], ["H", "2i", 0.2856, 0.0453, 0.8565], ["H", "2i", 0.3219, 0.618, 0.9642], ["H", "2i", 0.2862, 0.2123, 0.3568], ["H", "2i", 0.372, 0.6823, 0.4855], ["H", "2i", 0.3585, 0.6016, 0.7737], ["H", "2i", 0.386, 0.0449, 0.4294], ["H", "2i", 0.3837, 0.859, 1.0039], ["H", "2i", 0.4039, 0.2021, 0.075], ["H", "2i", 0.4285, 0.2169, 0.4551], ["H", "2i", 0.4928, 0.7703, 0.2899], ["H", "2i", 0.4636, 0.0181, 0.1506], ["H", "2i", 0.5303, 0.5787, 0.8456], ["H", "2i", 0.5314, 0.5787, 0.366], ["O", "2i", 0.1015, 0.5334, 0.2005], ["O", "2i", 0.1662, 0.2856, 0.8454], ["O", "2i", 0.2411, 0.8288, 0.6606], ["O", "2i", 0.3141, 0.6184, 0.315], ["N", "2i", 0.2935, 0.8857, 0.7448]], "relaxed_in": "r²SCAN+rVV10", "starting_structure": "a measured one from the Crystallography Open Database"}, "values": {"filled_shells": {"C 2p": {"electrons_per_atom": 2.8, "centre_eV": -5.48, "lower_mark_eV": -9.0, "upper_mark_eV": -2.1}, "H 1s": {"electrons_per_atom": 0.6, "centre_eV": -5.46, "lower_mark_eV": -8.9, "upper_mark_eV": -3.2}, "O 2p": {"electrons_per_atom": 4.3, "centre_eV": -4.27, "lower_mark_eV": -8.3, "upper_mark_eV": -0.8}, "N 2p": {"electrons_per_atom": 2.6, "centre_eV": -6.89, "lower_mark_eV": -10.9, "upper_mark_eV": -2.7}}, "shares_within_0.3_eV_of_the_valence_band_top_percent": {"C 2p": 48, "O 2p": 41, "N 2p": 8, "H 1s": 1, "the rest": 2}, "shares_within_0.3_eV_of_the_conduction_band_bottom_percent": {"C 2p": 57, "N 2p": 22, "O 2p": 16, "H 1s": 1, "the rest": 4}, "shares_of_the_highest_filled_state_percent": {"C 2p": 49, "O 2p": 41, "N 2p": 7, "H 1s": 1, "the rest": 2}, "shares_of_the_lowest_empty_state_percent": {"C 2p": 58, "N 2p": 20, "O 2p": 16, "H 1s": 1, "the rest": 4}}, "ground_state": {"method": "r²SCAN+rVV10", "program": "our DFT code", "energy_above_hull_meV_per_atom": 236, "magnetic_order": "none"}, "notes_on_the_results": {"notes": ["What a shell has below the lowest energy that is counted, as in the 2s bands of N, O and F, is left out, so its count can be short. That limit may run through a band here, so the marks and centres of N 2p may depend on it.", "The remaining notes are on the crystal's structure and ground state.", "Its volume ends 9% smaller than in the measured structure from which it began. The calculation leaves out thermal and zero-point expansion."]}, "run_times": {"this_property": ["Our DFT code, r²SCAN+rVV10 single point with density of states (80 atoms, 36 k-points, 7×7×7 k-mesh for the density of states): 2.2 min on 16 vCPUs (AMD EPYC)."]}}